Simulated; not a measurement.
{"property": "capture of carriers at a defect's level", "host": "α-Al₂O₃", "formula": "Al2O3", "space_group": "R-3c", "defect": "As on a site of Al", "symbol": "As_Al", "level": "(+2/+1)", "series": ["Capture at the levels of As_Al in α-Al₂O₃", "Capture at the (+2/+1) level of As_Al in α-Al₂O₃, alone and with a neighbouring defect", "Capture at the (+2/+1) level of defects on a site of Al in α-Al₂O₃", "Capture at the (+2/+1) level of As on a cation's site, in several hosts"], "method": "Every value is calculated by DFT, and not measured, in our plane-wave PAW DFT code. Each is under its method's name: the screened hybrid HSE06; DD-r²SCAN, which is r²SCAN with a share of 1/ε∞ = 0.322 of unscreened exact exchange; the middle-range hybrid HISS; or plain r²SCAN, whose gap is too narrow. The cell has 190 sites, on r²SCAN's lattice, with one mean-value k-point and smooth cutoffs centred on 510 eV (HSE06 and HISS) and 540 eV (DD-r²SCAN and r²SCAN). Each charge's start came from a search of many sites, shapes and spins in r²SCAN and HSE06. HSE06 relaxed those starts. To find two states that a downhill path joins, one charge's structure is then given the other charge and relaxed. Each method relaxed both states at those spins, and followed each along the line through the minima, with closed shells kept unpolarised. Lower electronic states were searched for at both minima's structures, and not at the other points. The points take a looser SCF tolerance than the default, which moved a test's energy by under 0.2 meV. Where the carrier leaves its orbital on the defect, the difference of the two curves is extended as a straight line. Levels have Kumagai and Oba's correction (Phys. Rev. B 89, 195205), and count from that method's own band edges. The ions beyond the cell are added, as a second vibration that a point charge displaces, to the relaxation energies, Huang–Rhys factors, light, barriers and cross-sections. Cross-sections follow Alkauskas, Yan and Van de Walle (Phys. Rev. B 90, 075202), on each method's anharmonic curves. All take HSE06's electron–phonon coupling with the bands within 26 meV of the edge, uncorrected for the cell's charge, and a point charge's Sommerfeld factor at HSE06's harmonic mean mass. That analysis is by our own code. There is no spin–orbit coupling, dispersion term, vibrational entropy or narrowing of the gap by vibrations.", "lab_check": {"result": "This kind missed most of the marks that were set before it was compared with measurements. Only its levels passed. The figures are HSE06's, mostly for Si, Ge and GaN, and no gate oxide or silicon nitride was checked.", "levels": "Passed in HSE06 and DD-r²SCAN, and missed in the other two. 55 of 57 were found, and missed by 0.13 eV on average (10% of the gap), and by up to 0.67. DD-r²SCAN's missed by 0.13, HISS's by 0.18 and r²SCAN's by 0.28. Differences within a host missed by 0.14 eV, which is 90% of their mean size, though those over 0.2 eV had the right sign in 93% of pairs. The only three in oxides (Ga₂O₃ and ZnO) were all about 0.4 eV too shallow (34 to 71% of their depth). HSE06's gaps of GaN and AlN are 8% too narrow, and the other hybrids' 5 to 16% too wide. Oxides' gaps may be further off.", "relaxation_energies": "Missed. 20 were too large by 0.17 eV on average (53% of the measured mean), as an offset and not a factor, and the other hybrids' were larger still. In GaN about 0.07 eV of that comes from how the measured ones are defined. Changes within a host were good to 28%, and those over 0.1 eV had the right sign in 96% of pairs. Ten phonon energies were 37% too low, largely as they leave out the ions beyond the cell.", "light": "Missed. All 16 energies were too low, by 0.45 eV on average (17%; DD-r²SCAN's missed by 12% and HISS's by 11%) and by up to 1.3 in ZnO, though changes over 0.2 eV within a host all had the right sign. Ten widths in GaN were within 11% on average, but their order was unreliable.", "cross_sections": "Missed badly. 30 of 44 got a value. The 16 that release under three times their relaxation energy were off by a median factor of 10, and by up to 10⁵. The other 14 were off by a median factor of about 6,000, and by up to 10¹⁰ or more, nearly all too low, as were all 7 at attractive centres.", "barriers": "Missed. The cross-sections' own had a value for only 11, which missed by 0.02 eV on average, or as much as their size. Of the 16 classical barriers on the curves, 8 were under 0.1 eV, and the rest were 0.12 to 2.3 eV. So a high barrier or a small cross-section here doesn't show that the real capture is slow."}, "known_error": "A random sample, of 69 levels of 25 defects, was repeated in HSE06 in a cell about twice as large, at one k-point. In gaps over 2 eV the levels moved by 0.3% of the gap on average, the relaxation energies by 1.5% of their mean and the barriers by 5% of theirs. In narrower gaps those were 1.3%, 7% and 27%, the last mostly in a few cases. Cross-sections typically moved under twofold, but at worst by over 10⁵ (in Ge). By the later, fuller set of those repeats, about one in nine distances between the minima, and one in seven Huang–Rhys factors, moved by 10% or more. Searching 26 crossings in all coordinates changed their barriers by about 20% of their mean, and lowered 5 by over 0.1 eV. In a small cell, VASP's HSE06 repeated 172 sums of the two relaxation energies to 0.3% of their mean in the wider gaps, and to 0.5% in the narrower. In one more it ended in another electronic state, and was 55% higher. A barrier that rests on an extended curve is rough. Searching 47 defects again, with three times the random moves, found a state that was over 0.1 eV lower at 5 of their 154 stable charges (3%), all in oxides.", "definitions": "Q is the mass-weighted distance along the straight line from the higher charge's minimum (x = 0) to the lower's (x = 1). A charge's relaxation energy is its energy at the other's structure above its own minimum. Its phonon energy is from the cell's curvature along Q about that minimum, and its Huang–Rhys factor counts the phonons in its relaxation. A barrier on the curves is the least classical energy at which the two states meet, with the carrier at its band's edge. Tunnelling or a crossing off the line can make a real activation energy far lower, and a repulsive centre's field adds to it. Marcus's is (released − λ)²/4λ, for the mean relaxation energy λ, where the two are within twofold. A capture is inverted if it releases more than the final charge's relaxation energy. Light's energies are vertical ones, between the level and that band's edge. They're given where they lie in the gap and both charges keep the carrier on the defect, and don't show that it glows. A width is at half height, for a Gaussian. It takes one vibration along the line for all those in the cell, and so is narrower than they would give wherever soft and stiff ones both take part. A cross-section is for direct capture by many phonons alone, into one final structure, and is the coefficient over √(3kT/m), with the density-of-states mass. It leaves out capture through excited or hydrogen-like states, other vibrations, Auger capture and light, so a real one can be far larger. The carrier is taken to be in its band, though many oxides trap holes by themselves. A host's atom between the sites, with an empty site beside it, has sometimes just swung aside by about 1 Å, with its bonds whole. A small v is a vacancy.", "notes_with_values_in_HSE06_unless_they_name_another_method": ["Some of these results are doubtful; see the notes after them."], "band_gap_eV": {"HSE06": 8.11, "DD-r²SCAN": 10.15, "HISS": 9.45, "r²SCAN": 7.15}, "level_above_valence_band_eV": {"HSE06": 4.0, "DD-r²SCAN": 5.24, "HISS": 4.85, "r²SCAN": 3.04}, "distance_between_the_minima_u½Å": {"HSE06": 1.66, "DD-r²SCAN": 1.75, "HISS": 1.7, "r²SCAN": 1.68}, "longest_move_of_an_atom_Å": {"HSE06": 0.17, "DD-r²SCAN": 0.2, "HISS": 0.18, "r²SCAN": 0.17}, "part_of_each_relaxation_energy_from_ions_beyond_the_cell_eV": 0.39, "states": [{"charge": 2, "net_spin_μB": 0, "structure_in_HSE06": "One As lies on a 6-fold site of Al, with 6 O at 1.79 to 1.88 Å.", "relaxation_energy_eV": {"HSE06": 1.93, "DD-r²SCAN": 2.18, "HISS": 2.13, "r²SCAN": 1.82}, "phonon_energy_meV": {"HSE06": 74, "DD-r²SCAN": 76, "HISS": 77, "r²SCAN": 71}, "Huang_Rhys_factor": {"HSE06": 24.0, "DD-r²SCAN": 27.0, "HISS": 26.0, "r²SCAN": 24.0}}, {"charge": 1, "net_spin_μB": 1, "structure_in_HSE06": "One As lies on a 6-fold site of Al, with 6 O at 1.93 to 2.00 Å.", "relaxation_energy_eV": {"HSE06": 2.11, "DD-r²SCAN": 2.32, "HISS": 2.31, "r²SCAN": 2.05}, "phonon_energy_meV": {"HSE06": 70, "DD-r²SCAN": 71, "HISS": 72, "r²SCAN": 68}, "Huang_Rhys_factor": {"HSE06": 28.0, "DD-r²SCAN": 31.0, "HISS": 30.0, "r²SCAN": 28.0}}], "electron_capture": {"reaction": "As_Al(+2) + e⁻ → As_Al(+1)", "centre": "attractive", "energy_released_eV": {"HSE06": 4.11, "DD-r²SCAN": 4.91, "HISS": 4.6, "r²SCAN": 4.11}, "barrier_rests_on_an_extended_curve_in": "HSE06, DD-r²SCAN, HISS and r²SCAN", "Marcus's_barrier_eV": {"HSE06": 0.54, "DD-r²SCAN": 0.79, "HISS": 0.64, "r²SCAN": 0.61}, "emitted_light_eV": {"HSE06": 2.0, "DD-r²SCAN": 2.59, "HISS": 2.29, "r²SCAN": 2.05}, "its_width_at_0_K_eV": {"HSE06": 0.97, "DD-r²SCAN": 1.0, "HISS": 1.02, "r²SCAN": 0.95}, "absorbed_light_that_frees_the_carrier_eV": {"HSE06": 6.04, "DD-r²SCAN": 7.09, "HISS": 6.73, "r²SCAN": 5.92}, "doubts_on_the_cross_section": "An attractive centre often captures much faster through its hydrogen-like states.", "direct_multiphonon_cross_section_at_300_K_cm²": {"HSE06": 1.3e-16, "DD-r²SCAN": 1.5e-18, "HISS": 3.3e-17, "r²SCAN": 6.7e-17}, "its_range_among_the_hybrids_in_decades": 1.9, "in_HSE06": {"coupling_eV_per_u½Å": 0.14, "coupling_taken_at": "As_Al(+1)", "Sommerfeld_factor_at_300_K": 20.0, "coefficient_at_300_K_cm³_per_s": 2.5e-09, "cross_section_cm²": {"150 K": 1.6e-16, "450 K": 2.2e-16}, "its_activation_energy_near_300_K_eV": 0.01}}, "hole_capture": {"reaction": "As_Al(+1) + h⁺ → As_Al(+2)", "centre": "repulsive", "energy_released_eV": {"HSE06": 4.0, "DD-r²SCAN": 5.24, "HISS": 4.85, "r²SCAN": 3.04}, "Marcus's_barrier_eV": {"HSE06": 0.49, "DD-r²SCAN": 0.99, "HISS": 0.78, "r²SCAN": 0.16}, "emitted_light_eV": {"HSE06": 2.07, "DD-r²SCAN": 3.06, "HISS": 2.71, "r²SCAN": 1.23}, "its_width_at_0_K_eV": {"HSE06": 0.85, "DD-r²SCAN": 0.9, "HISS": 0.9, "r²SCAN": 0.8}, "absorbed_light_that_frees_the_carrier_eV": {"HSE06": 6.11, "DD-r²SCAN": 7.56, "HISS": 7.15, "r²SCAN": 5.1}, "direct_multiphonon_cross_section_at_300_K_cm²": {"HSE06": 6.2e-23, "DD-r²SCAN": "under 1e-24", "HISS": "under 1e-24", "r²SCAN": 6.6e-20}, "in_HSE06": {"coupling_eV_per_u½Å": 0.032, "coupling_taken_at": "As_Al(+2)", "Sommerfeld_factor_at_300_K": 0.0013, "coefficient_at_300_K_cm³_per_s": 4.9e-16, "cross_section_cm²": {"150 K": 4.4e-24, "450 K": 4.9e-22}, "its_activation_energy_near_300_K_eV": 0.12}}, "agreement_between_methods": {"the_level_lies": {"in the gap's lower half": "HSE06 and r²SCAN", "in the gap's upper half": "DD-r²SCAN and HISS"}, "the_lower_barrier_on_the_curves_is": {"the electron's": "HSE06, DD-r²SCAN and HISS", "the hole's": "r²SCAN"}, "the_electron's_capture_is": {"inverted": "HSE06, DD-r²SCAN, HISS and r²SCAN"}, "the_hole's_capture_is": {"inverted": "HSE06, DD-r²SCAN, HISS and r²SCAN"}, "range_of_λ_among_the_hybrids_as_percent_of_its_mean": 11}, "atoms_in_HSE06": {"orbital_that_takes_the_carrier": "By Löwdin's projections at x = 0.5 and one k-point, which can make like atoms differ, it has 38% on As1 (mostly s), 10% on O2 (mostly p), 10% on O3 (mostly p), 10% on O1 (mostly p), 7% on O5 (mostly p) and 7% on O6 (mostly p), and 1% on the half of the atoms that is furthest from the defect.", "bonds_and_near_distances_that_change_most_Å_from_+2_to_+1": ["Al1–O1 2.128 → 1.978", "Al3–O3 2.128 → 1.978", "Al2–O2 2.128 → 1.979", "O1–As1 1.794 → 1.930", "O3–As1 1.794 → 1.930", "O2–As1 1.794 → 1.930"], "columns": "atom | place at x = 0, in Å from the defect's middle | move to x = 1, in Å | moments at x = 0 and 1, in μB | Bader charges likewise", "nearest_atoms": ["As1 | 0.00 0.00 0.00 | 0.00 0.00 0.07 | 0.00 0.26 | 2.96 2.29", "O1 | 0.85 -1.33 0.85 | 0.11 -0.12 0.06 | 0.00 0.13 | -1.50 -1.52", "O2 | 0.73 1.40 0.85 | 0.05 0.15 0.06 | 0.00 0.13 | -1.50 -1.52", "O3 | -1.58 -0.07 0.85 | -0.16 -0.03 0.06 | 0.00 0.13 | -1.50 -1.52", "O4 | -0.69 1.24 -1.23 | -0.02 0.05 -0.05 | 0.00 0.08 | -1.54 -1.57", "O5 | -0.73 -1.22 -1.23 | -0.03 -0.04 -0.05 | 0.00 0.08 | -1.54 -1.57", "O6 | 1.42 -0.02 -1.23 | 0.05 -0.01 -0.05 | 0.00 0.08 | -1.54 -1.57", "Al1 | 2.42 -1.37 2.28 | -0.02 -0.02 -0.02 | 0.00 0.00 | 2.59 2.59", "Al2 | -0.02 2.79 2.28 | 0.03 -0.01 -0.02 | 0.00 0.00 | 2.59 2.59", "Al3 | -2.40 -1.41 2.28 | 0.00 0.03 -0.03 | 0.00 0.00 | 2.59 2.59"]}, "curves_in_HSE06": {"columns": "x | Q in u½Å | the cell's energy in eV above its own minimum, of As_Al(+2) | of As_Al(+1). Brackets mark a point that the curve leaves out, as one charge's electrons are changing their state there or before it, and a dash one that wasn't obtained.", "points": ["-1.10 | -1.83 | 2.623 | –", "-0.83 | -1.38 | 1.418 | (5.169)", "-0.56 | -0.93 | 0.618 | (4.069)", "-0.29 | -0.48 | 0.156 | 2.859", "0.00 | 0.00 | 0.000 | 1.715", "0.25 | 0.42 | 0.108 | 0.951", "0.50 | 0.83 | 0.414 | 0.415", "0.75 | 1.25 | 0.895 | 0.102", "1.00 | 1.66 | 1.531 | 0.000", "1.29 | 2.14 | 2.441 | 0.133", "1.62 | 2.69 | 3.662 | 0.590", "1.97 | 3.27 | 5.105 | 1.389", "2.34 | 3.89 | 6.797 | 2.588"]}, "host_crystal": {"primitive_cell_Å": ["-4.7596 0.0000 0.0000", "2.3798 -4.1219 0.0000", "-2.3798 1.3740 4.3321"], "supercell_matrix": [[-2, -3, -1], [0, 2, -1], [3, 0, -1]], "nearest_image_Å": 12.7, "means_over_directions_in_r²SCAN": {"optical_permittivity": 3.1, "static_permittivity": 10.1, "mean_longitudinal_optical_phonon_meV": 108}, "masses_of_one_band_and_valley_in_HSE06": {"electron": {"density_of_states": 0.38, "harmonic_mean": 0.38}, "hole": {"density_of_states": 2.1, "harmonic_mean": 0.9}}}, "notes_on_the_results": {"notes_with_values_in_HSE06_unless_they_name_another_method": ["As_Al(+1) is never the lowest charge (a negative U), by at least 0.28 eV: +2 and 0 are equal at 3.72 eV from the valence band's edge."]}, "run_times": ["HSE06 relaxation and search for lower electronic states in our DFT code, 3 runs (190 atoms): 17 to 20 s each on one H100.", "HSE06 in our DFT code: both charges' relaxations, the points of both curves, and the searches for lower electronic states (190 atoms): 137 s on one H100.", "HSE06 relaxation of the perfect supercell, and band edges in the primitive cell, in our DFT code (190 atoms): 22 s on one H200.", "HSE06 electron–phonon couplings with the band edges in our DFT code (190 atoms): 108 s on one H100.", "DD-r²SCAN in our DFT code: both charges' relaxations, the points of both curves, and the searches for lower electronic states (190 atoms): 177 s on one H100.", "DD-r²SCAN relaxation of the perfect supercell, and band edges in the primitive cell, in our DFT code (190 atoms): 14 s on one H200.", "HISS in our DFT code: both charges' relaxations, the points of both curves, and the searches for lower electronic states (190 atoms): 175 s on one H100.", "HISS relaxation of the perfect supercell, and band edges in the primitive cell, in our DFT code (190 atoms): 28 s on one H200.", "r²SCAN in our DFT code: both charges' relaxations, the points of both curves, and the searches for lower electronic states (190 atoms): 391 s on 32 vCPUs (AMD EPYC).", "r²SCAN relaxation of the perfect supercell, and band edges in the primitive cell, in our DFT code (190 atoms): 12 s on 32 vCPUs (AMD EPYC)."]}